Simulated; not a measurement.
{"formula": "AuSbSe3", "space_group": "C2/m", "property": "refractive index and optical absorption", "method": {"name": "r²SCAN+rVV10 by independent particles, moved to HSE06's gap, without excitons, local fields, phonons or spin–orbit coupling", "program": "dft", "known_error": "In our tests on 54 crystals with direct gaps over 1.2 eV, it missed the refractive index measured below the gap by 3% on average, while Abbe numbers were about a quarter too high, and absorption near the edge was often only half the measured."}, "notes": ["If p, d or f levels of Au and Sb form a band edge, spin–orbit coupling mixes them, which can shrink the spread between polarisations.", "Coordinates of k are in the reciprocal axes of the conventional cell.", "The remaining notes are on the crystal's structure and ground state.", "Without spin–orbit coupling, a narrow gap in r²SCAN+rVV10 of a compound of Sb, Te, Hg or Tl can be too wide as well as too narrow."], "structure": {"cell": {"a": 7.119, "b": 11.38, "c": 7.518, "beta": 117.78}, "sites": [["Au", "4g", 0, 0.1718, 0], ["Sb", "4h", 0, 0.1772, 0.5], ["Se", "4i", 0.0276, 0, 0.2177], ["Se", "8j", 0.0446, 0.3273, 0.2581]], "relaxed_in": "r²SCAN+rVV10", "starting_structure": "a calculated one from the Open Quantum Materials Database"}, "values": {"refractive_index_at_long_wavelengths": 4.65, "electronic_permittivity": 21.6, "refractive_index_at_589_nm": 3.42, "refractive_index_at_589_nm_by_polarisation": {"at 6° from c": 2.14, "along b": 4.36, "nearly perpendicular to the bc plane": 3.86}, "birefringence_at_long_wavelengths": 2.558, "birefringence_at_589_nm": 2.221, "abbe_number": null, "onset_of_direct_absorption_at_1_per_μm_eV": 0.77, "onset_above_band_gap_eV": 0.26, "onset_of_direct_absorption_at_10_per_μm_eV": 0.85, "direct_absorption_at_589_nm_per_μm": 33, "efficiency_of_an_ideal_solar_cell_0.5_μm_thick_by_direct_absorption_percent": 12.9}, "ground_state": {"method": "r²SCAN+rVV10", "program": "dft", "energy_above_hull_meV_per_atom": 58, "magnetic_order": "none"}, "notes_on_the_results": {"notes": ["Every transition is moved up by 0.30 eV, which makes the least direct gap 0.77 eV, as in HSE06. The band gap in HSE06 is 0.51 eV, and without phonons nothing is absorbed between the two.", "The transition across r²SCAN+rVV10's least direct gap, at a point near k = (0.31, 0.01, 0.12), is allowed: its Kane energy 2|p|²/m is 1.12 eV, as a mean over polarisations.", "Some polarisation reaches 1 per μm at 0.77 eV, and at 0.87 eV all of them do, a spread of 0.10 eV. The first polarisation lies at 12° from c and the last nearly perpendicular to the bc plane, 82° apart.", "Up to 8 eV, the mean ε₂, smoothed by 0.1 eV, has peaks of 27 at 1.0 eV, 13 at 1.9 eV and 20 at 3.4 eV.", "Light of 589 nm lies above the direct gap, so the index there is the real part of a complex one, which we haven't tested and which can change fast with the wavelength. The mean index doesn't rise from 656 nm to 486, where it is 4.00 and 3.92, so it has no Abbe number.", "Sunlight (AM1.5G) offers 66.4 mA/cm² above the band gap of 0.51 eV, of which a film 500 nm thick on a mirror, with no reflection at its front, absorbs 56.2 by direct transitions. With only the radiative loss of a perfect absorber with that gap, a film's efficiency would be 12.9%.", "The onsets share the error of HSE06's gap. In our tests on 27 semiconductors to which it gave under 1 eV, HSE06 missed the measured gap by 0.2 eV on average."]}, "run_times": {"this_property": ["HSE06 single point with band energies, 3 runs (10 atoms, 63 k-points): from 27 s (bands at 11 k-points) to 43 s (bands at 14 k-points) on 16 vCPUs, summing to 1.7 min.", "r²SCAN+rVV10 single point with independent-particle optics (10 atoms, 135 k-points, 131 bands, k·p interpolation between the k-points): 76 s on 4 vCPUs (AMD EPYC).", "r²SCAN+rVV10 single point with independent-particle optics (10 atoms, 135 k-points, 1 k-point for the optics, 14 empty bands): 46 s on 4 vCPUs (AMD EPYC).", "Together these used 35 vCPU-minutes."]}}